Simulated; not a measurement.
{"formula": "Ca9Sn3O2", "space_group": "P-3m1", "property": "surface energy and band edges", "of": {"face": "(0 1 -1 2)", "termination": "half a plane of Ca, with Ca3Sn3O2 at 1.73 Å beneath it as cut"}, "method": {"name": "r²SCAN on a slab, with HSE06 for the band edges that are marked so", "program": "dft", "known_error": "In our tests on ten faces, ionisation energies were on average 0.4 eV off in HSE06 and 0.8 in r²SCAN, and up to 1.1 and 1.7 too low (MgO), and seven faces' affinities 0.3 and 0.4 eV off on average, and up to 0.9 and 1.2; the surface energy is untested."}, "notes": ["The cut leaves half of one plane on each side, and a face that ends in a whole plane can have very different values.", "The cut breaks 17.8 Ca–Sn (3.44 to 3.47 Å) and 4.0 Ca–O (2.39 to 2.43 Å) bonds per nm², for the two new faces together.", "The slab is bare and stoichiometric. A learned potential (PET-OMat) chose its cut and starting positions, from which r²SCAN relaxed it, with its middle held. A reconstruction may have been missed.", "The values leave out spin–orbit coupling."], "caution": "Some of these results are doubtful; see the notes after them.", "structure": {"cell": {"a": 6.902, "c": 8.457}, "sites": [["Ca", "3e", 0.5, 0, 0], ["Ca", "6i", 0.1707, 0.8293, 0.3274], ["Sn", "1a", 0, 0, 0], ["Sn", "2d", "1/3", "2/3", 0.667], ["O", "2d", "1/3", "2/3", 0.1637]], "relaxed_in": "r²SCAN", "starting_structure": "a calculated one from the Alexandria database", "slab": {"atoms": 70, "thickness_A": 17.3, "surface_cell": {"a": 6.9, "b": 14.64, "gamma": 90.0}}}, "values": {"surface_energy_J_per_m2": 0.8, "ionisation_energy_eV": 2.08, "electron_affinity_eV": 1.76, "ionisation_energy_hse06_eV": 2.14, "electron_affinity_hse06_eV": 1.61, "gap_at_face_eV": 0.32, "tensile_surface_stress_averaged_over_directions_N_per_m": 0.5, "outer_atoms_move_out_from_slab_middle_A": {"Ca": {"least": -0.41, "greatest": -0.22}}}, "ground_state": {"method": "r²SCAN", "program": "dft", "energy_above_hull_meV_per_atom": 20, "magnetic_order": "none"}, "notes_on_the_results": {"notes": ["Relaxing moves Ca atoms by up to 1.2 Å, so the values are of a face that has rearranged, and may no longer end as it was cut.", "The remaining notes are on the crystal's structure and ground state.", "In r²SCAN, a gap as narrow as this crystal's is often half the real one, or less."]}, "run_times": {"this_property": ["The learned potential PET-OMat, first guess at the structure, which DFT may not use (14 atoms): 8 s on 4 vCPUs (Intel Xeon).", "The learned potential PET-OMat, screening and relaxations of candidate slabs, 3 runs (at most 128 atoms): from 45 s (1 face) to 6.2 min (12 faces) on 16 vCPUs (AMD EPYC), summing to 8.2 min.", "r²SCAN relaxation in a fixed cell (42 atoms, 8 k-points, cell with vacuum, 7 steps): 4.4 min on 4 vCPUs (Intel Xeon).", "r²SCAN single point, 3 runs: from 11 s (14 atoms, 100 k-points) to 72 s (42 atoms, 10 k-points, cell with vacuum) on 4 vCPUs, summing to 2.0 min.", "r²SCAN relaxation in a fixed cell, 9 runs (cell with vacuum): from 11 s (28 atoms, 16 k-points, 5 steps) to 92 s (42 atoms, 30 k-points, 5 steps) on 16 vCPUs (AMD EPYC), summing to 7.0 min.", "r²SCAN single point, 12 runs: from 13 s (14 atoms, 8×8×8 k-mesh) to 86 s (42 atoms, 56 k-points, cell with vacuum) on 16 vCPUs (AMD EPYC), summing to 8.2 min.", "r²SCAN single point, 3 runs (28 atoms, cell with vacuum): from 13 s to 41 s (both of those: 9 k-points) on 4 vCPUs (AMD EPYC), summing to 78 s.", "r²SCAN single point with band energies, 3 runs (cell with vacuum): from 64 s (42 atoms, 20 k-points, bands at 16 k-points) to 2.2 min (70 atoms, 10 k-points, bands at 14 k-points) on 16 vCPUs (AMD EPYC), summing to 5.3 min.", "r²SCAN single point with band energies, 2 runs (14 atoms, bands at 1 k-point): 14 s (4×4×4 k-mesh) and 15 s (72 k-points) on 4 vCPUs (AMD EPYC).", "HSE06 single point with band energies (14 atoms, 4×4×4 k-mesh, bands at 2 k-points): 25 s on 16 vCPUs (AMD EPYC 9R45).", "HSE06 single point, 4 runs (cell with vacuum): from 40 s (28 atoms, 9 k-points) to 3.0 min (42 atoms, 6 k-points) on 16 vCPUs (AMD EPYC), summing to 5.9 min.", "Together these used 9.9 vCPU-hours.", "These runs were for 4 cuts of its faces together."]}}